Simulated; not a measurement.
{"formula": "BaWO4", "space_group": "I4_1/a", "property": "point defect", "of": {"defect": "W vacancy"}, "method": {"name": "HSE06 supercell at one k-point, with the atoms held where r²SCAN left them after a search in PBEsol, and corrected for its size", "program": "VASP 6.6.1, with our DFT code for the band gap and the permittivities, and pydefect 0.10.1 for the correction", "known_error": "This sort of defect wasn't checked systematically, but donors' levels deeper than 0.1 eV were 0.3 eV from measured ones on average, and anion vacancies' 0.5 eV."}, "notes": ["Charges from +4 to −6 were calculated, in a supercell of 60 atoms whose images lie 10.9 Å apart. There, at one mean-value k-point, away from Γ, VASP relaxed 78 defect structures with PBEsol, and then, with r²SCAN, the best at each charge that the defect held. A relaxation stops, often at its first step in the second functional, once it is predicted to gain under 4 meV more in the first or 8 meV in the second, and that gain is counted. One that runs out of steps may have up to 50 meV left. The size correction (after Kumagai and Oba) uses a static permittivity of 7.6 to 9.2 by axis.", "The remaining notes are on the crystal's structure and ground state.", "In a wide-gap oxide of Ti, V, Nb, Ta, Mo or W, the gap in r²SCAN is typically 0 to 15% below the measured edge of absorption, by our tests."], "caution": "Some of these results are doubtful; see the notes after them.", "values": {"stable_charges": null, "transition_levels": null}, "structure": {"origin_choice": 2, "cell": {"a": 5.644, "c": 12.683}, "sites": [["Ba", "4a", 0, 0.25, 0.125], ["W", "4b", 0, 0.25, 0.625], ["O", "16f", 0.125, 0.0197, 0.7036]], "relaxed_in": "r²SCAN", "starting_structure": "a calculated one from the Materials Project"}, "ground_state": {"method": "r²SCAN", "program": "our DFT code", "energy_above_hull_meV_per_atom": 0, "magnetic_order": "none"}, "notes_on_the_results": {"notes": ["VASP then ran HSE06 on ten of the defect's structures and on the perfect cell, with the atoms held. Those are the states that were stable in r²SCAN or might become so, and the hybrid hasn't tested any other charge. The valence-band top is the perfect cell's highest level, moved by r²SCAN's step from its k-point to the true top, and the gap of 6.3 eV is HSE06's by our DFT code. These values leave out spin–orbit coupling, which narrows the ground state's gap by 0.05 eV.", "Its levels in HSE06 aren't settled, since not every run finished soundly.", "Counting from the valence-band top, the study from r²SCAN's energies, in the same gap, has (+2/+1) at 1.43 eV; (+1/−1) at 3.18 eV; (−1/−2) at 3.70 eV; (−2/−3) at 3.75 eV; (−3/−6) at 4.41 eV. Not all of that study's levels are settled.", "These further numbers aren't settled. By HSE06's own states, at +3, +2, +1, 0, −1, −2, −3, −4 and −6, (+2/+1) lies 1.56 eV above the valence-band top, (+1/−1) lies 3.14 eV above the valence-band top, (−1/−3) lies 2.51 eV below the conduction-band bottom and (−3/−6) lies 1.78 eV below the conduction-band bottom.", "The remaining notes are on the crystal's structure and ground state.", "The crystal's relaxation began in space group C2/c with 12 atoms in the primitive cell, and ended within 0.03 Å of the higher symmetry of space group I4_1/a."]}, "run_times": {"this_property": ["Our DFT code, r²SCAN single point, 2 runs (12 atoms): 8 s (45 k-points) and 17 s (180 k-points) on 4 vCPUs (AMD EPYC).", "Our DFT code, HSE06 single point with band energies (12 atoms, 32 k-points, bands at 6 k-points): 72 s on 16 vCPUs (AMD EPYC).", "Our DFT code, r²SCAN single point with band energies (12 atoms, 112 k-points, bands at 4 k-points): 10 s on 4 vCPUs (AMD EPYC).", "Our DFT code, r²SCAN DFPT Γ-point phonons, permittivity and Born charges with their ground state (12 atoms, 45 k-points, further k-points of its own for the field's response): 12 s on 16 vCPUs (AMD EPYC).", "pydefect, finite-size charge corrections, 96 runs: 2 to 4 s each on 4 vCPUs, summing to 4.0 min.", "Its runs, timed or not, include those on the perfect crystal, and the semilocal search for the defect's structures."]}}